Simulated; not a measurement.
{"formula": "W2O2(PO4)(P2O7)", "space_group": "P-1", "property": "relaxed structure and formation energy", "method": {"name": "r²SCAN+U (U = 3 eV on W)", "program": "dft", "known_error": "On oxides and halides with a U in our tests, it missed measured formation enthalpies by 0.03 eV per atom and volumes by 1% on average. Its competing phases and elements may have used any of our builds. Put on one zero, their energies agreed within 0.13 meV per atom in nine of ten, but about one magnetic run in fifty ended in another state."}, "notes": ["DFT took every step of the relaxation. No distortion of lower symmetry was looked for, except any that an order of spins or orbitals brings, so the crystal may be unstable against one.", "The values with spin–orbit coupling rest on a further run, with no atom moved and the spins started along c. All the others leave it out.", "The hull is built from a list of measured and predicted phases of these elements, in the same method. Most of those were relaxed by a learned potential and then loosely by DFT, which in a few left the potential's cell as it was.", "The energies of the metals with a U, and of O₂, F₂ and Cl₂, each have a shift that is fitted to measured formation enthalpies.", "A label such as W1 counts that element's sites, in the structure's order.", "The formation energy is relative to W's fitted energy, black P (measured enthalpies usually start from red P or else from white P, which lies higher) and O₂'s fitted energy.", "The relaxed crystal is itself among the listed phases, one from the Materials Project.", "The formation energy isn't corrected for spin–orbit coupling.", "The gap in r²SCAN+U may be too narrow, but a U on Mo or W can also open a gap in a crystal that is really a metal.", "The magnetic orders were compared without spin–orbit coupling, which is strong on W, and can change which is lowest.", "r²SCAN+U can choose the wrong magnetic order, or give one to a crystal that really has none.", "A U can give moments to a compound with one d electron that really has none, as it does the metal SrVO₃, and VO₂, whose ions really pair."], "caution": "Some of these results are doubtful; see the notes after them.", "values": {"formation_energy_eV_per_atom": -2.302, "energy_above_hull_meV_per_atom": 6, "band_gap_eV": 1.22, "gap_is_direct": false, "least_direct_gap_eV": 1.25, "density_g_per_cm3": 4.28, "volume_Å3_per_atom": 14.41, "magnetic_order": "ferromagnetic", "kind_of_order_is_decided_in_this_method": false, "net_moment_μB_per_formula_unit": 1.0, "band_gap_with_spin_orbit_eV": 1.18, "dimensions_of_bonding": 3, "is_polar": false, "nearest_neighbours_Å": {"P–O": 1.49, "W–O": 1.68}, "neighbours": {"W1": "6 O (1 at 1.69 and 5 at 1.91 to 2.09 Å) [WO₆ octahedron, uneven bonds, angles 80 to 99°]", "W2": "6 O (1 at 1.68 and 5 at 2.00 to 2.20 Å) [WO₆ octahedron, uneven bonds, angles 78 to 103°]", "P1, P2 and P3": "4 O at 1.49 to 1.61 Å", "O1, O2, O4, O6, O7, O9, O10, O12 and O13": "1 P at 1.50 to 1.55 Å and 1 W at 1.91 to 2.09 Å (P–O–W 131 to 174°)", "O3": "1 P at 1.49 Å and 1 W at 2.20 Å (P–O–W 130°)", "O5 and O11": "1 W at 1.68 to 1.69 Å", "O8": "2 P at 1.60 and 1.61 Å (122° apart)"}, "lowest_mixture_of_other_formulas": [{"formula": "W2O3(PO4)2", "space_group": "Pnma", "share_of_atoms": 0.417, "formation_energy_eV_per_atom": -2.304, "structure_is_from": "the Materials Project"}, {"formula": "WO(P2O7)", "space_group": "C2/m", "share_of_atoms": 0.306, "formation_energy_eV_per_atom": -2.291, "structure_is_from": "the Materials Project"}, {"formula": "WP2O7", "space_group": "P2_1", "share_of_atoms": 0.278, "formation_energy_eV_per_atom": -2.334, "structure_is_from": "the Materials Project"}], "energy_above_that_mixture_meV_per_atom": 6}, "structure": {"cell": {"a": 6.348, "b": 7.489, "c": 11.429, "alpha": 77.28, "beta": 86.43, "gamma": 78.12}, "sites": [["W", "2i", 0.1949, 0.2021, 0.1005], ["W", "2i", 0.2477, 0.1957, 0.5973], ["P", "2i", 0.1161, 0.4576, 0.3212], ["P", "2i", 0.2577, 0.7861, 0.3327], ["P", "2i", 0.2719, 0.9473, 0.8857], ["O", "2i", 0.0723, 0.7913, 0.4232], ["O", "2i", 0.1059, 0.8214, 0.8909], ["O", "2i", 0.1115, 0.4615, 0.6497], ["O", "2i", 0.1335, 0.3512, 0.2184], ["O", "2i", 0.179, 0.3752, 0.9769], ["O", "2i", 0.2337, 0.1154, 0.7842], ["O", "2i", 0.2476, 0.334, 0.425], ["O", "2i", 0.2398, 0.6232, 0.2641], ["O", "2i", 0.2407, 0.9648, 0.2399], ["O", "2i", 0.2553, 0.0066, 0.0074], ["O", "2i", 0.3265, 0.9718, 0.5847], ["O", "2i", 0.4716, 0.7254, 0.3944], ["O", "2i", 0.4953, 0.8209, 0.8809]], "relaxed_in": "r²SCAN+U (U = 3 eV on W)", "before_relaxation": {"source": "a calculated one from the Materials Project", "space_group": "P-1", "cell": {"a": 6.34, "b": 7.515, "c": 11.355, "alpha": 76.93, "beta": 86.65, "gamma": 78.66}, "sites": [["W", "2i", 0.1987, 0.2082, 0.0936], ["W", "2i", 0.2455, 0.1983, 0.5961], ["P", "2i", 0.1151, 0.4618, 0.3174], ["P", "2i", 0.2587, 0.7907, 0.3298], ["P", "2i", 0.2726, 0.9408, 0.8847], ["O", "2i", 0.0716, 0.795, 0.42], ["O", "2i", 0.1035, 0.8194, 0.8922], ["O", "2i", 0.1107, 0.4552, 0.6527], ["O", "2i", 0.135, 0.3547, 0.2186], ["O", "2i", 0.1837, 0.3836, 0.9689], ["O", "2i", 0.2359, 0.1053, 0.7771], ["O", "2i", 0.239, 0.3425, 0.4276], ["O", "2i", 0.2435, 0.6264, 0.2641], ["O", "2i", 0.2454, 0.9669, 0.2372], ["O", "2i", 0.2601, 0.0124, 0.001], ["O", "2i", 0.3191, 0.9797, 0.5723], ["O", "2i", 0.4724, 0.7318, 0.3945], ["O", "2i", 0.491, 0.8142, 0.8791]]}}, "notes_on_the_results": {"notes": ["The lowest orders that were compared lie within 1 meV per magnetic atom of each other, so in this method the crystal would order only below about 10 K, if at all, unless other pairs of spins couple more strongly.", "Through its 6 O, each W shares corners with 5 P. Through their 4 O, P1 and P2 each share corners with 3 W and 1 P (P–O–P 122°). Through its 4 O, P3 shares corners with 4 W.", "Started from a learned potential's guess instead, DFT ends with 36 of the 36 atoms over 0.15 Å from the places that are given, by up to 1.41 Å for O, in a cell that is strained by up to 10%, and with other spins. That is 44 meV lower for all 36 atoms together.", "Another structure of this formula, one from the Materials Project in space group P2_1/c, lies 2 meV per atom below the crystal, which counts as a tie, and its volume is about 8% larger.", "The magnetic order is undecided, since the lowest states are too close to rank with confidence.", "Occupations of the d shells' natural orbitals, out of 1 for each spin, with U = 3 eV on W: W1, 0.40, 0.38, 0.37, 0.34, 0.27 in both spins; W2, majority 0.98, 0.39, 0.35 × 2, 0.28 and minority 0.37, 0.30 × 2, 0.28, 0.13.", "The electrons with a U may settle in several states, and this is the lowest that a search found in this cell.", "The band gap is indirect, from the zone-boundary point k = (0, 0.5, 0.5) to a point near k = (0.25, 0.5, 0.19). Both edges of the gap belong to the majority spin. The least direct gap within one spin lies at a point near k = (0.04, 0.24, 0.32). Here k is in the reciprocal axes of the conventional cell."]}, "run_times": {"relaxation_and_ground_state": ["The learned potential PET-MAD, first guess at the structure, which DFT may not use (36 atoms): 27 s on 4 vCPUs (Intel Xeon).", "r²SCAN+U single point, 57 runs: from 9 s (36 atoms, 12 k-points, spin-polarised, light settings) to 2.0 min (36 atoms, 96 k-points, spin-polarised) on 16 vCPUs, summing to 33 min.", "r²SCAN+U search for the lowest filling of the orbitals, 4 runs (36 atoms, 6 k-points, spin-polarised, light settings): 22 s to 6.6 min each on 4 vCPUs (AMD EPYC), summing to 13 min.", "r²SCAN+U single point, 2 runs (36 atoms, spin-polarised): 34 s (18 k-points) and 43 s (24 k-points) on 16 vCPUs (AMD EPYC).", "r²SCAN+U relaxation, 5 runs (36 atoms): from 38 s (24 k-points, spin-polarised, 6 steps) to 7.0 min (90 k-points, spin-polarised, 20 steps) on 16 vCPUs, summing to 11 min.", "r²SCAN+U single point with band energies, 3 runs (36 atoms, spin-polarised): from 19 s (18 k-points, bands at 22 k-points) to 96 s (96 k-points, bands at 97 k-points) on 16 vCPUs (AMD EPYC), summing to 3.2 min.", "r²SCAN+U+SOC single point with band energies (36 atoms, 18 k-points, bands at 22 k-points): 56 s on 16 vCPUs (AMD EPYC).", "Together these used 14 vCPU-hours."]}}